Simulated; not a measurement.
{"formula": "Ag2SnTeS2", "space_group": "Imm2", "property": "Seebeck coefficient against doping and temperature", "of": {"carriers": "electrons"}, "method": {"name": "Boltzmann equation at a constant relaxation time, on r²SCAN's bands with spin–orbit coupling and without rVV10", "program": "The DFT code and BoltzTraP2 26.3.1", "known_error": "In our tests on 18 doped crystals with gaps under 1 eV in r²SCAN, it missed 76 measured coefficients by 24 μV/K in the median, and nine in ten by under 100."}, "notes": ["BoltzTraP2 interpolated the bands from 271 k-points that symmetry leaves distinct, and misses further points near the edges by about 2 meV.", "The undoped values hang on the gap, and the coefficient above all on the assumption that electrons and holes have the same relaxation time. At 300 K they hold only for a perfect crystal, since a real one's defects can outnumber so few carriers.", "Each mass is that of one parabolic band with as many electrons and the same conductivity or Seebeck coefficient. Those are of the electrons alone, and count the undoped crystal's own among them.", "The values without an axis are for grains of all orientations side by side.", "While one sign of carrier conducts, the coefficient depends on how the relaxation time changes with energy, and not on its length. The second set of values has scattering in proportion to the density of states, which in doped crystals missed measurements by more, nearly always falling short, and sometimes had the wrong sign.", "Doping only moves the Fermi level in the static crystal's bands, which is crude at 10²¹ per cm³. Phonon drag and polarons are left out, and whether the crystal can be so doped or so heated isn't calculated.", "The remaining notes are on the crystal's structure and ground state.", "r²SCAN+rVV10 puts Cu's and Ag's filled d levels too high, so such a compound's gap is typically 0.6 to 1.1 eV too narrow, and can close."], "caution": "Some of these results are doubtful; see the notes after them.", "structure": {"cell": {"a": 4.295, "b": 12.346, "c": 6.053}, "sites": [["Ag", "4d", 0, 0.3155, 0], ["Sn", "2a", 0, 0, 0.0825], ["Te", "2b", 0, 0.5, 0.284], ["S", "4d", 0, 0.1661, 0.286]], "relaxed_in": "r²SCAN+rVV10", "starting_structure": "a calculated one, made by putting other elements into a structure from the Materials Project or the Crystallography Open Database and relaxing it with the learned potential PET-OMat"}, "values": {"net_doping_per_cm3": [1e+18, 1e+19, 1e+20, 1e+21], "seebeck_coefficient_microvolt_per_K": {"300 K": [-214, -75, -44, null], "600 K": [-266, -146, -92, null], "900 K": [-162, -201, -140, null]}, "seebeck_coefficient_with_scattering_by_density_of_states_microvolt_per_K": {"300 K": [-163, -29, 36, null], "600 K": [-228, -72, 28, null], "900 K": [-187, -113, 9, null]}, "seebeck_coefficient_by_axis_microvolt_per_K": {"a": {"300 K": [-218, -77, -54, null], "600 K": [-250, -152, -115, null], "900 K": [-127, -213, -170, null]}, "b": {"300 K": [-214, -74, -31, null], "600 K": [-293, -139, -63, null], "900 K": [-254, -195, -101, null]}, "c": {"300 K": [-210, -74, -35, null], "600 K": [-269, -141, -70, null], "900 K": [-163, -187, -107, null]}}, "conductivity_over_relaxation_time_1e18_per_ohm_m_s": {"300 K": [0.23, 1.8, 9.8, null], "600 K": [0.23, 1.6, 9.4, null], "900 K": [0.65, 1.5, 8.6, null]}, "conductivity_over_relaxation_time_by_axis_1e18_per_ohm_m_s": {"a": {"300 K": [0.29, 2.4, 15, null], "600 K": [0.31, 2.2, 15, null], "900 K": [0.97, 2.1, 14, null]}, "b": {"300 K": [0.15, 1.2, 5.3, null], "600 K": [0.14, 1.1, 4.9, null], "900 K": [0.35, 0.89, 4.3, null]}, "c": {"300 K": [0.24, 1.9, 9.4, null], "600 K": [0.24, 1.7, 8.6, null], "900 K": [0.65, 1.5, 7.5, null]}}, "undoped_seebeck_coefficient_microvolt_per_K": {"300 K": -353, "600 K": -187, "900 K": -137}, "undoped_seebeck_coefficient_with_scattering_by_density_of_states_microvolt_per_K": {"300 K": -621, "600 K": -300, "900 K": -197}, "undoped_seebeck_coefficient_by_axis_microvolt_per_K": {"a": {"300 K": -166, "600 K": -101, "900 K": -93}, "b": {"300 K": -667, "600 K": -360, "900 K": -259}, "c": {"300 K": -459, "600 K": -219, "900 K": -143}}, "undoped_conductivity_over_relaxation_time_1e18_per_ohm_m_s": {"300 K": 0.0011, "600 K": 0.11, "900 K": 0.6}, "undoped_conductivity_over_relaxation_time_by_axis_1e18_per_ohm_m_s": {"a": {"300 K": 0.0016, "600 K": 0.16, "900 K": 0.9}, "b": {"300 K": 0.0006, "600 K": 0.059, "900 K": 0.31}, "c": {"300 K": 0.0011, "600 K": 0.11, "900 K": 0.59}}, "undoped_carriers_of_each_sign_per_cm3": {"300 K": 3900000000000000.0, "600 K": 4.7e+17, "900 K": 3.3e+18}, "fermi_level_above_the_conduction_band_bottom_eV": {"300 K": [0.01, 0.13, 0.39, null], "600 K": [-0.05, 0.1, 0.36, null], "900 K": [-0.04, 0.05, 0.31, null]}, "conductivity_mass_in_electron_masses": {"300 K": [0.12, 0.15, 0.29, null], "600 K": [0.15, 0.17, 0.3, null], "900 K": [0.19, 0.21, 0.33, null]}, "seebeck_mass_in_electron_masses": {"300 K": [0.11, 0.12, 0.32, null], "600 K": [0.12, 0.14, 0.35, null], "900 K": [0.17, 0.18, 0.4, null]}, "highest_power_factor_over_relaxation_time_1e10_W_per_m_K2_s": {"300 K": 5.3, "600 K": 18, "900 K": 33}, "doping_at_that_power_factor_per_cm3": {"300 K": 3e+20, "600 K": 3e+20, "900 K": 4e+20}, "seebeck_coefficient_at_that_power_factor_microvolt_per_K": {"300 K": -51, "600 K": -89, "900 K": -113}, "with_a_coefficient_of_at_least_100_microvolt_per_K": {"highest_power_factor_over_relaxation_time_1e10_W_per_m_K2_s": {"300 K": 1.2, "600 K": 3.9}, "doping_at_that_power_factor_per_cm3": {"300 K": 3e+18, "600 K": 3e+19}, "seebeck_coefficient_at_that_power_factor_microvolt_per_K": {"300 K": -137, "600 K": -100}}, "gap_of_these_bands_eV": 0.38}, "ground_state": {"method": "r²SCAN+rVV10", "program": "dft", "energy_above_hull_meV_per_atom": 67, "magnetic_order": "none"}, "notes_on_the_results": {"notes": ["The undoped crystal's own electrons and holes change the coefficient by 10 μV/K or more up to 10¹⁸ per cm³ at 600 K and up to 10¹⁹ at 900 K, and the second set's often at heavier doping and lower temperature too. Those values hang on the gap, and on giving electrons and holes the same relaxation time. r²SCAN usually makes a gap too narrow. HSE06 gives these bands a gap of 0.94 eV.", "The bands have a gap of 0.38 eV, against a gap of 0.37 eV without spin–orbit coupling.", "Within 0.3 eV of their bottom, the conduction bands have minima at Γ (one valley).", "A null Seebeck coefficient at one doping is where the Fermi level would lie over 0.5 eV beyond the gap, which wasn't calculated.", "The highest power factor is sought among the dopings of 10¹⁷ to 10²¹ per cm³ that give the coefficient the carriers' own sign, and leave the Fermi level within 0.5 eV of the gap. At 300, 600 and 900 K it is still rising at one of those limits. At 300 and 600 K its coefficient is under 100 μV/K in size, so the carriers' own conduction of heat would leave a poor thermoelectric."]}, "run_times": {"this_property": ["r²SCAN single point, 2 runs (6 atoms): 9 s (72 k-points) and 19 s (243 k-points) on 4 vCPUs.", "r²SCAN single point with band energies, 4 runs (6 atoms, 135 k-points): from 8 s (bands at 8 k-points) to 14 s (bands at 5 k-points) on 4 vCPUs, summing to 43 s.", "r²SCAN+SOC single point with band energies, 4 runs (6 atoms, 120 k-points): from 17 s (bands at 44 k-points) to 23 s (bands at 94 k-points) on 16 vCPUs (AMD EPYC), summing to 84 s.", "BoltzTraP2, band interpolation and Boltzmann transport (6 atoms, 10 bands, 271 irreducible k-points): 28 s on 4 vCPUs (AMD EPYC).", "BoltzTraP2, band interpolation and search for valleys (6 atoms, 10 bands, 271 irreducible k-points): 25 s on 4 vCPUs (AMD EPYC).", "Together these used 31 vCPU-minutes."]}}